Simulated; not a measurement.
{"formula": "SbSe2", "space_group": "C2/m", "property": "point defect", "of": {"defect": "Sb vacancy"}, "method": {"name": "HSE06 supercell at one k-point, with the atoms held where r²SCAN+rVV10 left them after a search in PBEsol, and corrected for its size", "program": "VASP 6.6.1, with our DFT code for the band gap and the permittivities, and pydefect 0.10.1 for the correction"}, "notes": ["Charges from +3 to −3 were calculated, in a supercell of 48 atoms whose images lie 11.3 Å apart. There, at one mean-value k-point, away from Γ, VASP relaxed 22 defect structures with PBEsol, and then, with r²SCAN+rVV10, the best at each charge that the defect held. A relaxation stops, often at its first step in the second functional, once it is predicted to gain under 4 meV more in the first or 8 meV in the second, and that gain is counted. One that runs out of steps may have up to 50 meV left. The size correction (after Kumagai and Oba) uses a static permittivity of 9 to over 200 by axis.", "The remaining notes are on the crystal's structure and ground state.", "Without spin–orbit coupling, a narrow gap in r²SCAN+rVV10 of a compound of Sb, Te, Hg or Tl can be too wide as well as too narrow."], "caution": "Some of these results are doubtful; see the notes after them.", "structure": {"cell": {"a": 11.287, "b": 4.031, "c": 7.951, "beta": 109.73}, "sites": [["Sb", "4i", 0.1056, 0, 0.3264], ["Se", "4i", 0.3463, 0, 0.3961], ["Se", "4i", 0.389, 0, 0.927]], "relaxed_in": "r²SCAN+rVV10", "starting_structure": "a calculated one from the Alexandria database"}, "values": {"host_band_gap_eV": 1.21, "stable_charges": [3, 1, -3], "further_charges_may_be_stable": true, "transition_levels": [{"charges": "+3/+1", "above_valence_band_eV": 0.15, "below_conduction_band_eV": 1.06}, {"charges": "+1/-3", "above_valence_band_eV": 0.62, "below_conduction_band_eV": 0.59}]}, "ground_state": {"method": "r²SCAN+rVV10", "program": "our DFT code", "energy_above_hull_meV_per_atom": 10, "magnetic_order": "none"}, "notes_on_the_results": {"notes": ["VASP then ran HSE06 on six of the defect's structures and on the perfect cell, with the atoms held. Those are the states that were stable in r²SCAN or might become so, and the hybrid hasn't tested any other charge. The valence-band top is the perfect cell's highest level, moved by r²SCAN's step from its k-point to the true top, and the gap of 1.2 eV is HSE06's by our DFT code. These values leave out spin–orbit coupling, which narrows the ground state's gap by 0.07 eV.", "As the Fermi level rises through the gap, the defect's charge goes from +3 to +1, then −3. (+3/+1) lies 0.15 eV above the valence-band top and 1.06 eV below the conduction-band bottom. It takes more than one electron at once, and there the charge +2 lies at most 0.15 eV higher (which is what a free hole adds to the charge of +1), so the size of any negative U isn't known. (+1/−3) lies 0.62 eV above the valence-band top and 0.59 eV below the conduction-band bottom. It takes more than one electron at once (negative U), and there the charge 0 lies 0.59 eV higher by a hydrogen-like estimate, −1 lies 0.24 eV higher and −2 lies 0.45 eV higher.", "Counting from the valence-band top, the study from r²SCAN+rVV10's energies, in the same gap, has (+1/−3) at 0.54 eV.", "At a charge of +1, one Se atom nearby moves 2.2 Å, into the empty site, and then has 4 Se at 2.58 to 2.78 Å. At a charge of +3, one Se atom nearby moves 2.2 Å, into the empty site, and then has 2 Se at 2.40 to 2.43 Å, and 5 atoms have between them formed 3 Se–Se bonds of 2.40 to 2.70 Å. At a charge of −3, its 5 nearest Se (at first 2.58 to 2.90 Å away) move by up to 0.2 Å outwards and 0.5 Å inwards.", "That near the valence-band top, and at so high a charge, (+3/+1) may not lie in the gap at all, given the error of the correction for the cell's size.", "At a charge of +1 it has in effect become Se on Sb's site beside a vacancy of Se. No barrier to that change was calculated, so a plain vacancy may persist, with other levels. Only the nearest neighbours are listed, so longer bonds may be left out.", "The remaining notes are on the crystal's structure and ground state.", "The crystal lies 10 meV per atom above another structure of this formula, one built by analogy with a form of BiSe₂, in space group C2/m too but with its atoms arranged differently."], "on_the_method": {"known_error": "This sort of defect wasn't checked systematically, but donors' levels deeper than 0.1 eV were 0.3 eV from measured ones on average, and anion vacancies' 0.5 eV."}}, "run_times": {"this_property": ["Our DFT code, r²SCAN single point, 2 runs (6 atoms): 6 s (60 k-points) and 11 s (240 k-points) on 4 vCPUs (AMD EPYC).", "Our DFT code, r²SCAN single point with band energies, 5 runs (6 atoms, 60 k-points): from 6 s (bands at 11 k-points) to 11 s (bands at 114 k-points) on 4 vCPUs (AMD EPYC), summing to 42 s.", "Our DFT code, HSE06 single point with band energies (6 atoms, 108 k-points, bands at 7 k-points): 2.0 min on 16 vCPUs (AMD EPYC).", "Our DFT code, r²SCAN single point with band energies (6 atoms, 144 k-points, bands at 4 k-points): 7 s on 4 vCPUs (AMD EPYC).", "Our DFT code, r²SCAN DFPT Γ-point phonons, permittivity and Born charges with their ground state (6 atoms, 144 k-points, 450-point k-mesh for the density and further k-points of its own for the field's response): 95 s on 16 vCPUs (AMD EPYC).", "Our DFT code, r²SCAN DFPT Γ-point phonons with their ground state (6 atoms, 576 k-points): 47 s on 16 vCPUs (AMD EPYC).", "pydefect, finite-size charge corrections, 37 runs: 2 to 6 s each on 4 vCPUs (AMD EPYC), summing to 2.2 min.", "Its runs, timed or not, include those on the perfect crystal, and the semilocal search for the defect's structures."]}}